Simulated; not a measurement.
{"formula": "Cs2PuF6", "space_group": "P-3m1", "property": "band gap", "method": {"name": "HSE06, without phonons or spin–orbit coupling", "program": "dft", "known_error": "We have no test on such magnets, and in our tests on four magnetic dioxides of actinides HSE06 missed the measured gap by 0.3 eV on average."}, "notes": ["Spin–orbit coupling, which is left out, splits a partly filled f shell, and may change this gap markedly.", "The remaining notes are on the crystal's structure and ground state.", "A partly filled 5f shell has several states in r²SCAN, and a calculation can end in one that is up to 0.1 eV per atom above the lowest, with another gap and another ranking of the magnetic orders.", "r²SCAN puts the filled 5f levels of plutonium too high and the empty ones too low, so the real gap may be much wider than r²SCAN's, as it was by 1.5 to 2 eV in our tests of three dioxides.", "r²SCAN can choose the wrong magnetic order, or give one to a crystal that really has none."], "caution": "The crystal's structure or ground state is in some doubt; see the notes after the results.", "values": {"band_gap_eV": 3.98, "gap_type": "direct", "valence_top_at": "M", "conduction_bottom_at": "M", "least_direct_gap_eV": 3.98, "band_gap_with_spin_orbit_eV": null}, "structure": {"cell": {"a": 6.616, "c": 4.917}, "sites": [["Cs", "2d", "1/3", "2/3", 0.2953], ["Pu", "1a", 0, 0, 0], ["F", "6i", 0.1603, 0.8397, 0.7693]], "relaxed_in": "r²SCAN", "starting_structure": "a calculated one, made by putting other elements into a structure from the Materials Project or the Crystallography Open Database and relaxing it with the learned potential PET-OMat"}, "ground_state": {"method": "r²SCAN", "program": "dft", "energy_above_hull_meV_per_atom": 0, "band_gap_eV": 1.59, "band_gap_with_spin_orbit_eV": 1.29, "magnetic_order": "ferromagnetic", "kind_of_order_is_decided_in_this_method": false}, "notes_on_the_results": {"notes": ["Both edges belong to the majority spin.", "HSE06 with spin–orbit coupling isn't set up here for magnets. The change that the coupling makes in r²SCAN would leave a gap of 3.68 eV, but what it does to this partly filled shell there needn't hold in HSE06.", "The remaining notes are on the crystal's structure and ground state.", "The ground state's moments on plutonium are the spins alone, without the orbital moments that spin–orbit coupling brings. The real moments on plutonium, and their order, may be quite different, or they may vanish.", "The magnetic order is undecided, since the lowest states are too close to rank with confidence.", "A distortion to a lower symmetry strains the crystal by up to 0.4% and shifts atoms by up to 0.03 Å, which is averaged out in the structure that is given.", "A run with spin–orbit coupling can settle in several states, so it was started both afresh and from the saved density of a run without the coupling. The start from the density gives the values with the coupling, since it ended 58 meV per Pu atom below the fresh start, which had a gap of 1.61 eV. These starts can't rule out a still lower state. Each run that read the density was on the DFT code, and its time includes a repeat of the run that saved it."]}, "run_times": {"this_property": ["HSE06 single point with band energies, 2 runs (9 atoms, 50 k-points, bands at 5 k-points, spin-polarised): 3.6 to 3.8 min each on 16 vCPUs (AMD EPYC).", "PBEsol+U single point, 2 runs (9 atoms, 18 k-points, spin-polarised): 8 s each on 4 vCPUs (AMD EPYC).", "PBEsol+U search for the lowest filling of the orbitals (9 atoms, 18 k-points, spin-polarised, light settings): 18 s on 4 vCPUs (AMD EPYC).", "Together these used 2.0 vCPU-hours."]}}